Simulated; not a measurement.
{"formula": "RbAuI2Cl2", "space_group": "P2_1/c", "property": "electric field gradients and quadrupole couplings", "method": {"name": "r²SCAN+rVV10", "program": "dft", "known_error": "These runs use's own PAW data, which differ from the ground state's."}, "notes": ["The gradients are for atoms at rest. Vzz is the tensor's principal value of largest size. A coupling is the size of eQVzz/h, for the isotope's tabulated quadrupole moment Q (Stone, IAEA, INDC(NDS)-0833, 2021).", "Spin–orbit coupling is left out, which can move the gradients at and beside Au and I. In our tests it moved some heavy elements' by next to nothing, and Bi's in Bi₂Se₃ by over half.", "The remaining notes are on the crystal's structure and ground state.", "In our tests on compounds of Rh, Ir, Pd, Pt or Au with oxygen or a halogen, the gap in r²SCAN+rVV10 was typically 30 to 50% narrower than HSE06's, which may itself be too wide."], "structure": {"cell": {"a": 8.376, "b": 6.583, "c": 10.561, "beta": 127.53}, "sites": [["Rb", "2a", 0, 0, 0], ["Au", "2d", 0.5, 0, 0.5], ["I", "4e", 0.1294, 0.0082, 0.4101], ["Cl", "4e", 0.4084, 0.743, 0.8086]], "relaxed_in": "r²SCAN+rVV10", "starting_structure": "a calculated one, made by putting other elements into a structure from the Materials Project or the Crystallography Open Database and relaxing it with the learned potential PET-OMat"}, "values": {"sites": {"Rb": {"Vzz_1e21_V_per_m2": -3.17, "asymmetry": 0.32, "isotope": "87Rb", "quadrupole_coupling_size_MHz": 10.2, "highest_NQR_line_MHz": 5.21}, "Au": {"Vzz_1e21_V_per_m2": 9.56, "asymmetry": 0.62, "Vzz_axis": "at 90° to its shortest bond (to Cl)", "isotope": "197Au", "quadrupole_coupling_size_MHz": 127, "highest_NQR_line_MHz": 67.2}, "I": {"Vzz_1e21_V_per_m2": 84.2, "asymmetry": 0.12, "isotope": "127I", "quadrupole_coupling_size_MHz": 1400, "highest_NQR_line_MHz": 419}, "Cl": {"Vzz_1e21_V_per_m2": 28.0, "asymmetry": 0.12, "isotope": "35Cl", "quadrupole_coupling_size_MHz": 55.4, "highest_NQR_line_MHz": 27.8}}}, "ground_state": {"method": "r²SCAN+rVV10", "program": "dft", "energy_above_hull_meV_per_atom": 74, "magnetic_order": "none"}, "notes_on_the_results": {"notes": ["By Löwdin's projections in the DFT code, Au's d orbitals hold 9.38 electrons, and dxy + dx²−y² − (dxz + dyz)/2 − dz² is −0.48, with z along the axis of Vzz. These counts move charge from anions to cations, so they compare only between sites with like neighbours, and to about 0.03 electron. A positive imbalance makes Vzz more positive, but uneven p orbitals, which aren't counted, often outweigh it.", "The gradient at Au is less sure than the known error says. Those of linear gold(I) were 11 to 38% too small, and those of square-planar gold(III) up to 1.9 mm/s off, most of all where the measured one is near zero."]}, "run_times": {"this_property": ["r²SCAN+rVV10 single point with electric field gradients (12 atoms, 90 k-points): 28 s on 4 vCPUs (Intel Xeon).", "r²SCAN+rVV10 single point (12 atoms, 90 k-points): 17 s on 16 vCPUs (Intel Xeon).", "Together these used 6.4 vCPU-minutes."]}}